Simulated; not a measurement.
{"formula": "CaPb2WO6", "space_group": "P2_1/c", "property": "relaxed structure and formation energy", "method": {"name": "r²SCAN", "program": "dft", "known_error": "On oxides and halides in our tests, it missed measured formation enthalpies by 0.07 eV per atom and volumes by 1% on average. Its competing phases and elements may have used any of our builds. Put on one zero, their energies agreed within 0.13 meV per atom in nine of ten, but about one magnetic run in fifty ended in another state."}, "notes": ["The values with spin–orbit coupling rest on a further run, with no atom moved. All the others leave it out. In our tests on four compounds of Pb, formation energies lay 0.12 eV per atom below measured enthalpies on average without the coupling, and 0.03 below with it.", "The hull is built from a list of measured and predicted phases of these elements, in the same method. Most of those were relaxed by a learned potential and then loosely by DFT, which in a few left the potential's cell as it was.", "In our tests the cohesive energies of 22 transition metals missed by 0.4 eV per atom on average, and a compound carries its elements' errors in proportion.", "Without spin–orbit coupling, which lowers free atoms of Tl, Pb, Bi and Po, the cohesive energy is too high.", "A label such as O1 counts that element's sites, in the structure's order.", "The formation energy is relative to fcc Ca, fcc Pb, bcc W and O₂ molecules.", "Our list of phases has no other structure of this formula, so none was compared.", "The gap in r²SCAN is typically 20 to 30% too narrow, by our tests.", "With spin–orbit coupling a gap in r²SCAN is usually too narrow, so it needn't be nearer the real one than the gap without."], "structure": {"cell": {"a": 5.833, "b": 5.863, "c": 10.104, "beta": 125.2}, "sites": [["Ca", "2a", 0, 0, 0], ["Pb", "4e", 0.2449, 0.0304, 0.7513], ["W", "2d", 0.5, 0, 0.5], ["O", "4e", 0.1921, 0.1869, 0.4571], ["O", "4e", 0.2772, 0.7293, 0.4562], ["O", "4e", 0.3587, 0.02, 0.2743]], "relaxed_in": "r²SCAN", "before_relaxation": {"source": "a calculated one from the Alexandria database", "space_group": "P2_1/c", "cell": {"a": 5.869, "b": 5.985, "c": 10.21, "beta": 124.89}, "sites": [["Ca", "2a", 0, 0, 0], ["Pb", "4e", 0.2426, 0.0349, 0.7486], ["W", "2d", 0.5, 0, 0.5], ["O", "4e", 0.1887, 0.184, 0.4596], ["O", "4e", 0.2751, 0.7296, 0.4537], ["O", "4e", 0.3588, 0.0258, 0.2732]]}}, "values": {"formation_energy_eV_per_atom": -2.171, "energy_above_hull_meV_per_atom": 54, "cohesive_energy_eV_per_atom": 5.44, "band_gap_eV": 2.39, "gap_is_direct": true, "least_direct_gap_eV": 2.39, "density_g_per_cm3": 8.64, "volume_Å3_per_atom": 14.12, "magnetic_order": "none", "formation_energy_with_spin_orbit_eV_per_atom": -2.099, "band_gap_with_spin_orbit_eV": 2.26, "least_direct_gap_with_spin_orbit_eV": 2.26, "dimensions_of_bonding": 3, "is_polar": false, "nearest_neighbours_Å": {"W–O": 1.93, "Ca–O": 2.32, "Pb–O": 2.49}, "neighbours": {"Ca": "6 O (4 at 2.32 and 2 at 2.33 Å) [CaO₆ octahedron]", "Pb": "8 O at 2.49 to 2.95 Å [1 more O at 3.28 Å]", "W": "6 O at 1.93 Å [WO₆ octahedron]", "O1": "1 W at 1.93 Å, 1 Ca at 2.32 Å and 3 Pb (1 at 2.52, 1 at 2.81 and 1 at 2.95 Å)", "O2": "1 W at 1.93 Å, 1 Ca at 2.33 Å and 3 Pb (1 at 2.49, 1 at 2.88 and 1 at 2.89 Å)", "O3": "1 W at 1.93 Å, 1 Ca at 2.32 Å and 2 Pb at 2.49 and 2.70 Å"}, "shortest_distances_of_other_pairs_Å": {"Pb–W": 3.44, "Ca–Pb": 3.45}, "lowest_mixture_of_other_formulas": [{"formula": "CaWO4", "space_group": "I4_1/a", "share_of_atoms": 0.6, "formation_energy_eV_per_atom": -2.876, "structure_is_from": "the Materials Project"}, {"formula": "PbO", "space_group": "P4/nmm", "share_of_atoms": 0.4, "formation_energy_eV_per_atom": -1.248, "structure_is_from": "the Materials Project"}], "energy_above_that_mixture_meV_per_atom": 54}, "notes_on_the_results": {"notes": ["DFT reaches this structure both by itself and after a learned potential has taken the relaxation's first steps. No distortion of lower symmetry was looked for, except any that an order of spins or orbitals brings, so the crystal may be unstable against one.", "Through its 6 O, Ca shares faces with 2 Pb, edges with 4 Pb, and corners with 2 Pb and 6 W. Through its 8 O, Pb shares faces with 1 Ca and 1 W, edges with 2 Ca, 4 Pb and 2 W, and corners with 1 Ca, 6 Pb and 1 W. Through its 6 O, W shares faces with 2 Pb, edges with 4 Pb, and corners with 6 Ca and 2 Pb.", "No moments survive from a start with parallel spins.", "The band gap is direct, at Γ."]}, "run_times": {"relaxation_and_ground_state": ["The learned potential PET-MAD, first guess at the structure, which DFT may not use (20 atoms): 11 s on 4 vCPUs (AMD EPYC).", "r²SCAN single point, 3 runs (20 atoms): from 12 s (24 k-points) to 30 s (36 k-points, spin-polarised) on 4 vCPUs (Intel Xeon), summing to 72 s.", "r²SCAN single point (20 atoms, 150 k-points): 6 s on 16 vCPUs (AMD EPYC).", "r²SCAN relaxation, 2 runs (20 atoms): 7 s (36 k-points, 9 steps) and 9 s (24 k-points, 5 steps) on 16 vCPUs.", "r²SCAN single point with band energies (20 atoms, 36 k-points, bands at 96 k-points): 10 s on 16 vCPUs (Intel Xeon).", "r²SCAN single point with band energies (20 atoms, 36 k-points, bands at 20 k-points): 31 s on 4 vCPUs (Intel Xeon).", "r²SCAN+SOC single point with band energies, 2 runs (20 atoms, 24 k-points): 15 s (bands at 12 k-points) and 25 s (with a search for the band edges over many further k-points) on 16 vCPUs (Intel Xeon).", "Together these used 27 vCPU-minutes."]}}